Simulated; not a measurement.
{"formula": "WMoTe3Se", "space_group": "P3m1", "property": "spin–orbit splittings at the band edges", "method": {"name": "r²SCAN with spin–orbit coupling", "program": "dft", "known_error": "In our tests on 11 semiconductors with no atom heavier than tellurium, r²SCAN's split-off energies were typically 5% under the measured ones (in Carrier and Wei, arXiv:cond-mat/0403409), while its gaps are usually too narrow, and its spin splittings have had only one test against measurement (Sakano et al., arXiv:1205.3005)."}, "notes": ["The bands, and so the gap, were made self-consistent with spin–orbit coupling, with no atom moved.", "The remaining notes are on the crystal's structure and ground state.", "With spin–orbit coupling a gap in r²SCAN+rVV10 is usually too narrow, so it needn't be nearer the real one than the gap without."], "caution": "The crystal's structure or ground state is in some doubt; see the notes after the results.", "structure": {"cell": {"a": 3.478, "c": 27.858}, "sites": [["W", "1a", 0, 0, 0], ["W", "1b", "1/3", "2/3", 0.2573], ["Mo", "1a", 0, 0, 0.5001], ["Mo", "1b", "1/3", "2/3", 0.7429], ["Te", "1a", 0, 0, 0.1918], ["Te", "1a", 0, 0, 0.3227], ["Te", "1a", 0, 0, 0.6777], ["Te", "1a", 0, 0, 0.8082], ["Te", "1b", "1/3", "2/3", 0.0655], ["Te", "1b", "1/3", "2/3", 0.9345], ["Se", "1b", "1/3", "2/3", 0.4425], ["Se", "1b", "1/3", "2/3", 0.5577]], "relaxed_in": "r²SCAN+rVV10", "starting_structure": "a calculated one from the Alexandria database"}, "values": {"r²SCAN_gap_without_the_coupling_eV": 0.16, "r²SCAN_gap_with_the_coupling_eV": 0.0}, "ground_state": {"method": "r²SCAN+rVV10", "program": "dft", "energy_above_hull_meV_per_atom": 51, "magnetic_order": "none"}, "notes_on_the_results": {"notes": ["With the coupling any gap is under 0.05 eV in this functional, so there are no band edges to tell of.", "HSE06 with the coupling keeps a gap, of 0.08 eV.", "The remaining notes are on the crystal's structure and ground state.", "In r²SCAN+rVV10, a gap as narrow as this crystal's is often half the real one, or less."]}, "run_times": {"this_property": ["r²SCAN single point, 2 runs (12 atoms): 17 s (49 k-points) and 22 s (144 k-points) on 4 vCPUs (Intel Xeon).", "r²SCAN single point with band energies (12 atoms, 144 k-points, bands at 61 k-points): 11 s on 16 vCPUs (AMD EPYC).", "r²SCAN single point with band energies (12 atoms, 144 k-points, bands at 5 k-points): 40 s on 4 vCPUs (Intel Xeon).", "r²SCAN+SOC single point with band energies (12 atoms, 64 k-points, with a search for the band edges over many further k-points): 29 s on 16 vCPUs (AMD EPYC).", "Together these used 16 vCPU-minutes."]}}